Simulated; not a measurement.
{"formula": "SnGe3O8", "space_group": "Immm", "property": "vacancy", "of": {"defect": "Ge vacancy", "site": ["Ge", "2b", 0, 0.5, 0.5], "charge": 0}, "method": {"name": "r²SCAN supercell, relaxed in a fixed cell", "program": "dft", "known_error": "In 25 pure metals the vacancy's energy was 0.3 eV from the measured one on average and up to 1.1 eV off, and five vacancies other than O's in compounds with a gap were 0.2 to 1.1 eV too low; no alloy or metallic compound was checked, and of magnetic compounds only two oxides, whose O vacancies were 0.3 and 0.9 eV too high."}, "notes": ["Those differ slightly, which adds to the error of any difference between the runs, and can by itself fail a check.", "It is in a supercell of 96 atoms that repeats every 10.8 Å.", "In the compound the chemical potential of Ge is at most its element's, and wherever it is lower, the vacancy costs less by as much.", "Only the neutral defect was calculated, though in a crystal with a gap a charged one may cost less.", "An element's sites are numbered in the order in which the structure lists them.", "The values leave out spin–orbit coupling.", "The remaining notes are on the crystal's structure and ground state.", "The gap of an oxide of Zn, Cd, In or tetravalent Sn in r²SCAN is often half the real one."], "values": {"formation_energy_with_its_atom_put_in_its_element_eV": 11.01, "element_as": "Ge (space group Fd-3m)", "change_of_net_moment_muB": 0.0}, "structure": {"cell": {"a": 5.914, "b": 6.322, "c": 6.424}, "sites": [["Sn", "2a", 0, 0, 0], ["Ge", "2b", 0, 0.5, 0.5], ["Ge", "4f", 0.2527, 0.5, 0], ["O", "4i", 0, 0, 0.3144], ["O", "4j", 0.5, 0, 0.3107], ["O", "8n", 0.2667, 0.1998, 0]], "relaxed_in": "r²SCAN", "starting_structure": "an ordered model of a disordered alloy, made by putting other elements into a structure from the Materials Project or the Crystallography Open Database and relaxing it with the learned potential PET-OMat"}, "ground_state": {"method": "r²SCAN", "program": "dft", "energy_above_hull_meV_per_atom": 42, "magnetic_order": "none"}, "notes_on_the_results": {"notes": ["Of the sites that DFT relaxed, the cheapest is Ge1. With no atom moved, it would take 13.77 eV in a run without spin, and perhaps far less with spin. In the unrelaxed cell, electrons or holes crowd the bands, for which our own rough estimate has taken 0.15 eV off. Without such corrections, relaxing gains 2.92 eV.", "Relaxing moves the nearest atoms: 6 O by between 0.88 Å inwards and 0.12 Å outwards. That counts only the distance from the site, and the whole move is up to 1.61 Å. The distances that shorten by 0.4 Å or more, to under 3.6 Å, are 2 O–O from 2.74 to 1.45 Å, 2 O–Sn from 3.57 to 3.09 Å, 2 Ge–O from 4.01 to 2.87 Å, 1 O–O from 3.26 to 2.48 Å, 1 O–O from 3.99 to 2.91 Å and 1 O–O from 4.49 to 3.02 Å.", "The crystal's gap in r²SCAN is 2.10 eV, and the vacancy leaves no level deep in it, and no free electrons or holes. Its filled levels lie up to about 0.2 eV above the valence band.", "A learned potential (PET-OMat) gave DFT its first guesses. It also pushed the atoms around this vacancy to look for other minima, and found three low ones. One of those led DFT to the form that counts. Such a search can miss a still lower one. 12 further starting structures for DFT had a new bond or two between the vacancy's anions. Those gave no clearly lower form. Also relaxed: Ge2 from a pushed guess, 0.22 eV higher (its largest move is O's 1.80 Å and its shortest new contact is O–O at 1.27 Å); Ge2 from another pushed guess, 0.43 eV higher (its largest move is O's 1.55 Å and its shortest new contact is O–O at 1.42 Å); Ge1 from another pushed guess, 0.65 eV higher (its largest move is O's 1.67 Å and its shortest new contact is O–O at 1.28 Å); Ge1 from a starting structure with bonded anions, 0.83 eV higher; Ge2 from another pushed guess, 0.87 eV higher; Ge1 from its first guess, 0.97 eV higher; Ge1 from another pushed guess, 1.08 eV higher; Ge2 from another pushed guess, 1.11 eV higher; Ge2 from its first guess, 1.25 eV higher; Ge2 from a starting structure with bonded anions, 1.74 eV higher; Ge2 from a starting structure with bonded anions, 2.12 eV higher."]}, "run_times": {"this_property": ["The learned potential PET-OMat, relaxations of a supercell with a vacancy (95 atoms, 2 defect positions): 97 s on 16 vCPUs (Intel Xeon).", "r²SCAN relaxation in a fixed cell, 37 runs (8 k-points): from 29 s (95 atoms, 5 steps) to 4.3 min (95 atoms, spin-polarised, 9 steps) on 16 vCPUs (AMD EPYC), summing to 58 min.", "r²SCAN single point, 49 runs (95 atoms): from 18 s (8 k-points) to 94 s (8 k-points, spin-polarised) on 16 vCPUs, summing to 44 min.", "r²SCAN single point, 2 runs (12 atoms): 7 s (64 k-points) and 10 s (6×6×6 k-mesh) on 4 vCPUs (AMD EPYC).", "r²SCAN single point, 12 runs (95 atoms, 8 k-points, spin-polarised): 2.4 to 7.4 min each on 16 vCPUs, summing to 41 min.", "Together these used 39 vCPU-hours.", "Its runs, timed or not, include those on the perfect crystal, but not any shared ones behind its element's energy."]}}